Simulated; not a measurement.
{"formula": "CsYbS2", "space_group": "P6_3/mmc", "property": "electric field gradients and quadrupole couplings", "method": {"name": "r²SCAN+rVV10", "program": "dft", "known_error": "In our tests on 74 crystals, none a known magnet or with a U, 83 quadrupole couplings lay typically 10% from the measured ones, but small ones can be far off, and in four salts with nearly degenerate d orbitals Fe's Mössbauer splittings were mostly 1.6 to 3 times too large."}, "notes": ["The gradients are for atoms at rest. Vzz is the tensor's principal value of largest size. A coupling is the size of eQVzz/h, for the isotope's tabulated quadrupole moment Q (Stone, IAEA, INDC(NDS)-0833, 2021).", "Spin–orbit coupling is left out, which can move the gradients at and beside Yb. In our tests it moved some heavy elements' by next to nothing, and Bi's in Bi₂Se₃ by over half.", "The gradients are those of the magnetic state, whose order, uneven filling of the orbitals or slight distortion can give a site a gradient or an asymmetry that the structure's symmetry forbids. Where it makes a site's atoms differ, the largest is given. An NQR line leaves out the hyperfine field of that order, which would split it.", "The remaining notes are on the crystal's structure and ground state.", "r²SCAN binds trivalent Yb too weakly, by about 0.6 eV for each Yb atom beyond its usual error, and divalent YbCl₂ by 0.4, in our tests against measurement. It also puts Yb's filled 4f levels too high, which narrows the gap of a compound of divalent Yb or closes it.", "r²SCAN+rVV10 can give a metal moments that are too large, or that the real one lacks, and can choose the wrong order."], "caution": "Some of these results are doubtful; see the notes after them.", "structure": {"cell": {"a": 4.035, "c": 15.827}, "sites": [["Cs", "2c", "1/3", "2/3", 0.25], ["Yb", "2a", 0, 0, 0], ["S", "4f", "1/3", "2/3", 0.5895]], "relaxed_in": "r²SCAN+rVV10", "starting_structure": "a calculated one from the Materials Project"}, "values": {"sites": {"Cs": {"Vzz_1e21_V_per_m2": -18.6, "asymmetry": 0.0, "isotope": "133Cs", "quadrupole_coupling_size_MHz": 1.55, "highest_NQR_line_MHz": 0.331}, "Yb": {"Vzz_1e21_V_per_m2": null}, "S": {"Vzz_1e21_V_per_m2": 1.79, "asymmetry": 0.09, "Vzz_axis": "along c", "isotope": "33S", "quadrupole_coupling_size_MHz": 3.01, "highest_NQR_line_MHz": 1.51}}}, "ground_state": {"method": "r²SCAN+rVV10", "program": "dft", "energy_above_hull_meV_per_atom": 0, "magnetic_order": "antiferromagnetic"}, "notes_on_the_results": {"notes": ["In 10²¹ V/m², Vzz comes out as +2.62 (asymmetry 0.35) at Yb. That isn't given as a value, since the f shell may be partly filled, and this calculation can't be relied on for which of its orbitals are filled.", "Among the atoms of S, Vzz lies along 2 different directions.", "By Löwdin's projections, S's p orbital along the axis of Vzz holds 1.52 electrons, and the two across it 1.59 each on average. These counts move charge from anions to cations, so they compare only between sites with like neighbours, and to about 0.03 electron. In our tests an imbalance of under 0.2 electron followed the gradient poorly.", "At Cs, a coarser mesh of k-points may change the gradient by up to a quarter, or by 0.04 × 10²¹ V/m² where it is small.", "The remaining notes are on the crystal's structure and ground state.", "With an open 4f shell on Yb, the crystal may really have a gap: in our tests r²SCAN left none in NaYbS₂, to which HSE06 gave 2.2 eV."]}, "run_times": {"this_property": ["r²SCAN+rVV10 single point with electric field gradients, 2 runs (16 atoms, spin-polarised): 82 s (216 k-points) and 1.8 min (420 k-points) on 16 vCPUs (AMD EPYC).", "r²SCAN+rVV10 single point (16 atoms, 288 k-points, spin-polarised): 1.7 min on 16 vCPUs (AMD EPYC).", "Together these used 78 vCPU-minutes."]}}